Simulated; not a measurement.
{"property": "capture of carriers at a defect's level", "host": "4H-SiC", "formula": "SiC", "space_group": "P6_3mc", "defect": "Co on a site of Si", "symbol": "Co_Si", "level": "(0/-1)", "lies_on": "the hexagonal site of Si", "method": "Every value is calculated by DFT, and not measured, in our plane-wave PAW DFT code. Each is under its method's name: the screened hybrid HSE06; DD-r²SCAN, which is r²SCAN with a share of 1/ε∞ = 0.151 of unscreened exact exchange; the middle-range hybrid HISS; or plain r²SCAN, whose gap is too narrow. The cell has 160 sites, on r²SCAN's lattice, with a shifted 2×2×2 k-mesh and smooth cutoffs centred on 390 eV (HSE06 and HISS) and 510 eV (DD-r²SCAN and r²SCAN). Each charge's start came from a search of many sites, shapes and spins in r²SCAN and HSE06. HSE06 relaxed those starts. To find two states that a downhill path joins, one charge's structure is then given the other charge and relaxed. Each method relaxed both states at those spins, and followed each along the line through the minima, with closed shells kept unpolarised. Lower electronic states were searched for at both minima's structures, and not at the other points. The points take a looser SCF tolerance than the default, which moved a test's energy by under 0.2 meV. Where the carrier leaves its orbital on the defect, the difference of the two curves is extended as a straight line. Levels have Kumagai and Oba's correction (Phys. Rev. B 89, 195205), and count from that method's own band edges. The ions beyond the cell are added, as a second vibration that a point charge displaces, to the relaxation energies, Huang–Rhys factors, light, barriers and cross-sections. Cross-sections follow Alkauskas, Yan and Van de Walle (Phys. Rev. B 90, 075202), on each method's anharmonic curves. All take HSE06's electron–phonon coupling with the bands within 26 meV of the edge, uncorrected for the cell's charge, and a point charge's Sommerfeld factor at HSE06's harmonic mean mass. That analysis is by our own code. There is no spin–orbit coupling, dispersion term, vibrational entropy or narrowing of the gap by vibrations.", "lab_check": {"result": "This kind missed most of the marks that were set before it was compared with measurements. Only its levels passed. The figures are HSE06's, mostly for Si, Ge and GaN, and no gate oxide or silicon nitride was checked.", "levels": "Passed in HSE06 and DD-r²SCAN, and missed in the other two. 55 of 57 were found, and missed by 0.13 eV on average (10% of the gap), and by up to 0.67. DD-r²SCAN's missed by 0.13, HISS's by 0.18 and r²SCAN's by 0.28. Differences within a host missed by 0.14 eV, which is 90% of their mean size, though those over 0.2 eV had the right sign in 93% of pairs. The only three in oxides (Ga₂O₃ and ZnO) were all about 0.4 eV too shallow (34 to 71% of their depth). HSE06's gaps of GaN and AlN are 8% too narrow, and the other hybrids' 5 to 16% too wide. Oxides' gaps may be further off.", "relaxation_energies": "Missed. 20 were too large by 0.17 eV on average (53% of the measured mean), as an offset and not a factor, and the other hybrids' were larger still. In GaN about 0.07 eV of that comes from how the measured ones are defined. Changes within a host were good to 28%, and those over 0.1 eV had the right sign in 96% of pairs. Ten phonon energies were 37% too low, largely as they leave out the ions beyond the cell.", "light": "Missed. All 16 energies were too low, by 0.45 eV on average (17%; DD-r²SCAN's missed by 12% and HISS's by 11%) and by up to 1.3 in ZnO, though changes over 0.2 eV within a host all had the right sign. Ten widths in GaN were within 11% on average, but their order was unreliable.", "cross_sections": "Missed badly. 30 of 44 got a value. The 16 that release under three times their relaxation energy were off by a median factor of 10, and by up to 10⁵. The other 14 were off by a median factor of about 6,000, and by up to 10¹⁰ or more, nearly all too low, as were all 7 at attractive centres.", "barriers": "Missed. The cross-sections' own had a value for only 11, which missed by 0.02 eV on average, or as much as their size. Of the 16 classical barriers on the curves, 8 were under 0.1 eV, and the rest were 0.12 to 2.3 eV. So a high barrier or a small cross-section here doesn't show that the real capture is slow."}, "known_error": "A random sample, of 69 levels of 25 defects, was repeated in HSE06 in a cell about twice as large, at one k-point. In gaps over 2 eV the levels moved by 0.3% of the gap on average, the relaxation energies by 1.5% of their mean and the barriers by 5% of theirs. In narrower gaps those were 1.3%, 7% and 27%, the last mostly in a few cases. Cross-sections typically moved under twofold, but at worst by over 10⁵ (in Ge). By the later, fuller set of those repeats, about one in nine distances between the minima, and one in seven Huang–Rhys factors, moved by 10% or more. Searching 26 crossings in all coordinates changed their barriers by about 20% of their mean, and lowered 5 by over 0.1 eV. In a small cell, VASP's HSE06 repeated 172 sums of the two relaxation energies to 0.3% of their mean in the wider gaps, and to 0.5% in the narrower. In one more it ended in another electronic state, and was 55% higher. A barrier that rests on an extended curve is rough. Searching 47 defects again, with three times the random moves, found a state that was over 0.1 eV lower at 5 of their 154 stable charges (3%), all in oxides.", "definitions": "Q is the mass-weighted distance along the straight line from the higher charge's minimum (x = 0) to the lower's (x = 1). A charge's relaxation energy is its energy at the other's structure above its own minimum. Its phonon energy is from the cell's curvature along Q about that minimum, and its Huang–Rhys factor counts the phonons in its relaxation. A barrier on the curves is the least classical energy at which the two states meet, with the carrier at its band's edge. Tunnelling or a crossing off the line can make a real activation energy far lower, and a repulsive centre's field adds to it. Marcus's is (released − λ)²/4λ, for the mean relaxation energy λ, where the two are within twofold. A capture is inverted if it releases more than the final charge's relaxation energy. Light's energies are vertical ones, between the level and that band's edge. They're given where they lie in the gap and both charges keep the carrier on the defect, and don't show that it glows. A width is at half height, for a Gaussian. It takes one vibration along the line for all those in the cell, and so is narrower than they would give wherever soft and stiff ones both take part. A cross-section is for direct capture by many phonons alone, into one final structure, and is the coefficient over √(3kT/m), with the density-of-states mass. It leaves out capture through excited or hydrogen-like states, other vibrations, Auger capture and light, so a real one can be far larger. The carrier is taken to be in its band, though many oxides trap holes by themselves. A host's atom between the sites, with an empty site beside it, has sometimes just swung aside by about 1 Å, with its bonds whole. A small v is a vacancy.", "notes_with_values_in_HSE06_unless_they_name_another_method": ["Some of these results are doubtful; see the notes after them."], "band_gap_eV": {"HSE06": 3.14, "DD-r²SCAN": 3.5, "HISS": 3.68, "r²SCAN": 2.61}, "level_above_valence_band_eV": {"HSE06": 0.86, "DD-r²SCAN": 0.99, "HISS": 0.99, "r²SCAN": 0.81}, "distance_between_the_minima_u½Å": {"HSE06": 0.71, "DD-r²SCAN": 0.72, "HISS": 0.76, "r²SCAN": 0.72}, "longest_move_of_an_atom_Å": {"HSE06": 0.05, "DD-r²SCAN": 0.05, "HISS": 0.06, "r²SCAN": 0.06}, "part_of_each_relaxation_energy_from_ions_beyond_the_cell_eV": 0.09, "states": [{"charge": 0, "net_spin_μB": 3, "structure_in_HSE06": "One Co lies on a 4-fold site of Si, with 4 C at 1.94 to 1.99 Å.", "relaxation_energy_eV": {"HSE06": 0.27, "DD-r²SCAN": 0.28, "HISS": 0.3, "r²SCAN": 0.27}, "phonon_energy_meV": {"HSE06": 56, "DD-r²SCAN": 56, "HISS": 57, "r²SCAN": 55}, "Huang_Rhys_factor": {"HSE06": 4.0, "DD-r²SCAN": 4.1, "HISS": 4.5, "r²SCAN": 4.0}}, {"charge": -1, "net_spin_μB": 4, "structure_in_HSE06": "One Co lies on a 4-fold site of Si, with 4 C at 1.98 to 1.99 Å.", "relaxation_energy_eV": {"HSE06": 0.29, "DD-r²SCAN": 0.31, "HISS": 0.32, "r²SCAN": 0.3}, "phonon_energy_meV": {"HSE06": 60, "DD-r²SCAN": 60, "HISS": 61, "r²SCAN": 60}, "Huang_Rhys_factor": {"HSE06": 4.0, "DD-r²SCAN": 4.4, "HISS": 4.6, "r²SCAN": 4.3}}], "electron_capture": {"reaction": "Co_Si(0) + e⁻ → Co_Si(-1)", "centre": "neutral", "energy_released_eV": {"HSE06": 2.28, "DD-r²SCAN": 2.51, "HISS": 2.69, "r²SCAN": 1.79}, "barrier_on_the_curves_eV": {"HSE06": "over 2.5", "DD-r²SCAN": "over 2.5", "HISS": "over 2.5"}, "Marcus's_barrier_eV": {"HSE06": "over 2.5", "DD-r²SCAN": "over 2.5", "HISS": "over 2.5", "r²SCAN": 1.99}, "emitted_light_eV": {"HSE06": 2.0, "DD-r²SCAN": 2.21, "HISS": 2.37, "r²SCAN": 1.49}, "its_width_at_0_K_eV": {"HSE06": 0.35, "DD-r²SCAN": 0.36, "HISS": 0.36, "r²SCAN": 0.36}, "absorbed_light_that_frees_the_carrier_eV": {"HSE06": 2.56, "DD-r²SCAN": 2.79, "HISS": 3.0, "r²SCAN": 2.06}, "doubts_on_the_cross_section": "In HSE06 the capture releases over three times its relaxation energy, where one vibration gives far too little, and other routes usually take over.", "direct_multiphonon_cross_section_at_300_K_cm²": {"HSE06": "under 1e-24", "DD-r²SCAN": "under 1e-24", "HISS": "under 1e-24", "r²SCAN": "under 1e-24"}, "in_HSE06": {"coupling_eV_per_u½Å": 0.0039, "coupling_taken_at": "Co_Si(-1)", "Sommerfeld_factor_at_300_K": 1.0}}, "hole_capture": {"reaction": "Co_Si(-1) + h⁺ → Co_Si(0)", "centre": "attractive", "energy_released_eV": {"HSE06": 0.86, "DD-r²SCAN": 0.99, "HISS": 0.99, "r²SCAN": 0.81}, "barrier_rests_on_an_extended_curve_in": "HSE06, DD-r²SCAN, HISS and r²SCAN", "Marcus's_barrier_eV": {"HSE06": 0.3, "DD-r²SCAN": 0.42, "HISS": 0.37, "r²SCAN": 0.24}, "emitted_light_eV": {"HSE06": 0.58, "DD-r²SCAN": 0.71, "HISS": 0.68, "r²SCAN": 0.55}, "its_width_at_0_K_eV": {"HSE06": 0.32, "DD-r²SCAN": 0.32, "HISS": 0.34, "r²SCAN": 0.3}, "absorbed_light_that_frees_the_carrier_eV": {"HSE06": 1.14, "DD-r²SCAN": 1.29, "HISS": 1.31, "r²SCAN": 1.12}, "doubts_on_the_cross_section": "In HSE06 the capture releases over three times its relaxation energy, where one vibration gives far too little, and other routes usually take over. An attractive centre often captures much faster through its hydrogen-like states.", "direct_multiphonon_cross_section_at_300_K_cm²": {"HSE06": 1.9e-15, "DD-r²SCAN": 3.3e-16, "HISS": 8.2e-16, "r²SCAN": 2.2e-15}, "its_range_among_the_hybrids_in_decades": 0.8, "in_HSE06": {"coupling_eV_per_u½Å": 0.075, "coupling_taken_at": "Co_Si(0)", "Sommerfeld_factor_at_300_K": 13.0, "coefficient_at_300_K_cm³_per_s": 1.8e-08, "cross_section_cm²": {"150 K": 3e-15, "450 K": 1.9e-15}, "its_activation_energy_near_300_K_eV": -0.01}}, "agreement_between_methods": {"the_level_lies": {"in the gap's lower half": "HSE06, DD-r²SCAN, HISS and r²SCAN"}, "the_lower_barrier_on_the_curves_is": {"the hole's": "HSE06, DD-r²SCAN, HISS and r²SCAN"}, "the_electron's_capture_is": {"inverted": "HSE06, DD-r²SCAN, HISS and r²SCAN"}, "the_hole's_capture_is": {"inverted": "HSE06, DD-r²SCAN, HISS and r²SCAN"}, "range_of_λ_among_the_hybrids_as_percent_of_its_mean": 11}, "atoms_in_HSE06": {"orbital_that_takes_the_carrier": "By Löwdin's projections at x = 0.5 and one k-point, which can make like atoms differ, it has 39% on C4 (mostly p), 13% on Co1 (mostly d), 9% on C2 (mostly p) and 6% on C1 (mostly p), and 6% on the half of the atoms that is furthest from the defect.", "bonds_and_near_distances_that_change_most_Å_from_0_to_-1": ["Si4–C4 1.899 → 1.844", "Si1–C1 1.894 → 1.843", "C1–Co1 1.944 → 1.984", "Si3–C4 1.890 → 1.851", "Si5–C4 1.881 → 1.848", "C2–Si2 1.882 → 1.851"], "columns": "atom | place at x = 0, in Å from the defect's middle | move to x = 1, in Å | moments at x = 0 and 1, in μB | Bader charges likewise", "nearest_atoms": ["Co1 | 0.00 0.00 0.00 | -0.01 0.03 0.00 | 2.47 2.81 | 1.00 1.06", "C1 | 1.61 -0.85 -0.67 | 0.00 -0.05 0.02 | 0.12 0.14 | -2.46 -2.59", "C2 | -1.63 -0.86 -0.65 | -0.01 -0.03 -0.01 | 0.12 0.14 | -2.48 -2.59", "C3 | -0.02 0.04 1.97 | 0.02 -0.01 0.02 | 0.14 0.14 | -2.52 -2.59", "C4 | 0.00 1.87 -0.67 | -0.02 0.04 0.01 | -0.15 0.14 | -2.26 -2.59", "Si1 | 1.52 -2.62 0.01 | 0.01 -0.01 -0.01 | 0.02 0.03 | 2.83 2.86", "Si2 | -1.55 -2.62 0.01 | 0.00 0.01 -0.01 | 0.01 0.03 | 2.84 2.85", "Si3 | 1.55 2.69 0.02 | -0.04 0.01 -0.02 | 0.00 0.03 | 2.85 2.85", "Si4 | -1.57 2.68 0.02 | 0.03 0.02 -0.02 | 0.00 0.03 | 2.84 2.86", "Si5 | -0.01 1.80 -2.55 | 0.00 0.02 0.04 | 0.00 0.03 | 2.87 2.87"]}, "curves_in_HSE06": {"columns": "x | Q in u½Å | the cell's energy in eV above its own minimum, of Co_Si(0) | of Co_Si(-1). Brackets mark a point that the curve leaves out, as one charge's electrons are changing their state there or before it, and a dash one that wasn't obtained.", "points": ["-3.79 | -2.67 | 2.590 | 4.322", "-2.75 | -1.94 | 1.392 | 2.718", "-1.79 | -1.26 | 0.595 | 1.525", "-0.86 | -0.61 | 0.139 | 0.687", "0.00 | 0.00 | 0.000 | 0.199", "0.25 | 0.18 | 0.012 | 0.113", "0.50 | 0.35 | 0.047 | 0.053", "0.75 | 0.53 | 0.106 | 0.014", "1.00 | 0.71 | 0.184 | 0.000", "1.81 | 1.28 | (0.478) | 0.145", "2.64 | 1.86 | – | 0.610", "3.46 | 2.44 | – | 1.411", "4.30 | 3.03 | – | 2.612"]}, "host_crystal": {"primitive_cell_Å": ["3.0779 0.0000 0.0000", "-1.5390 2.6655 0.0000", "0.0000 0.0000 10.0772"], "supercell_matrix": [[0, 4, 0], [2, -1, -1], [-5, -2, 0]], "nearest_image_Å": 12.3, "means_over_directions_in_r²SCAN": {"optical_permittivity": 6.64, "static_permittivity": 10.0, "mean_longitudinal_optical_phonon_meV": 121}, "masses_of_one_band_and_valley_in_HSE06": {"electron": {"density_of_states": 0.35, "harmonic_mean": 0.34}, "hole": {"density_of_states": 1.6, "harmonic_mean": 0.68}}}, "notes_on_the_results": {"notes_with_values_in_HSE06_unless_they_name_another_method": ["This Co_Si(0) lies 0.32 eV above the lowest that was found at that charge, which has a net spin of 1 μB against this one's 3. The level between the two charges' lowest states is at 1.17 eV from the valence band's edge.", "In the search for starts Co_Si(-1) had another spin within 0.1 eV, so its spin is undecided.", "At the other charge's structure Co_Si(-1) has a lower electronic state than the one whose values are given: by 0.17 eV in r²SCAN (net spin 2 μB).", "One carrier changes the net spin by only 1 μB, so no single capture joins the two charges' lowest states."]}, "run_times": ["HSE06 relaxation and search for lower electronic states in our DFT code, 4 runs (160 atoms): 55 to 89 s each on one H100.", "HSE06 in our DFT code: both charges' relaxations, the points of both curves, and the searches for lower electronic states (160 atoms): 506 s on one H100.", "HSE06 relaxation of the perfect supercell, and band edges in the primitive cell, in our DFT code (160 atoms): 12 s on one H200.", "HSE06 electron–phonon couplings with the band edges in our DFT code (160 atoms): 219 s on one H100.", "DD-r²SCAN in our DFT code: both charges' relaxations, the points of both curves, and the searches for lower electronic states (160 atoms): 814 s on one H100.", "DD-r²SCAN relaxation of the perfect supercell, and band edges in the primitive cell, in our DFT code (160 atoms): 15 s on one H200.", "HISS in our DFT code: both charges' relaxations, the points of both curves, and the searches for lower electronic states (160 atoms): 517 s on one H100.", "HISS relaxation of the perfect supercell, and band edges in the primitive cell, in our DFT code (160 atoms): 33 s on one H200.", "r²SCAN in our DFT code: both charges' relaxations, the points of both curves, and the searches for lower electronic states (160 atoms): 2,912 s on 32 vCPUs (Intel Xeon).", "r²SCAN relaxation of the perfect supercell, and band edges in the primitive cell, in our DFT code (160 atoms): 17 s on 32 vCPUs (AMD EPYC)."]}